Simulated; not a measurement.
{"what": "Modifying a surface, as before an etch: N replaced by 3 Br, on a rearranged form of bare β-Si₃N₄(0001)", "coverage": "4 exchanges in the cell, which is 2.7 per nm², or 4/3 for each (1×1) cell of the unreconstructed face", "series": "The coverage changes, through 1, 2, 3, 4 and 6 in the cell.", "method": "Plane-wave PAW DFT in our DFT code, with a smooth cutoff centred on 570 eV, a Γ-centred 2×2 mesh, a dipole correction, and Gaussian smearing of 0.02 eV, extrapolated to zero. Slabs and gases were relaxed in r²SCAN+rVV10. RPBE, rev-vdW-DF2 and HSE06 are single points on the r²SCAN+rVV10 structures and lattice, and of those only rev-vdW-DF2 has dispersion. The cell keeps the untreated lattice, so a modified layer can be strained. Energies have no zero-point, thermal or spin–orbit terms, and none is a barrier. Each slab's energy had a search for lower electronic states, spin-polarised ones included (a lighter one in HSE06). Each gas is the lowest of a few shapes, in each functional's own lowest spin, which needn't be the measured ground state.", "starting_surface": "H₁₈N₆₀Si₄₅, over 149.9 Å². The slab was cut from the bulk crystal, with five atomic planes. Its lowest layers are held at the bulk's places, and their cut bonds are capped with H. Its top was annealed with the learned potential PET-MAD-S 1.6, and r²SCAN+rVV10 then chose among several forms. This is the cleaved face, whose threefold Si and twofold N atoms have states in the gap. The crystal's own narrow channels run straight through the slab, to its held back. All that, and any count in its name, describes the surface as it was first made. A further search with nothing added, on learned potentials and then in DFT, found a rearranged form, which is the start here. Its energy against the first, in eV a cell, is -1.51 in r²SCAN+rVV10, -1.93 in RPBE and -1.71 in rev-vdW-DF2. Back bonds broken: 3 Si–N. New ones: 9 Si–N. Pairs of tetrahedra that share an edge, which may be unusually reactive: 9, against 0 at first. Atoms other than H, N, O, S and halogens that lie over 1.2 Å from the first places that they best match: 3 Si (up to 2.2 Å). A real surface needn't have this form.", "search": "Basin hopping with short anneals, on the learned potentials PET-MAD-XS and PET-MAD-S (1.6), which have no spin, tried 10,345 structures, with the added atoms on the surface, in its bonds and beneath it. From the lowest, 200 more were tried on another learned potential. The lowest from a search that began on the surface as it was first made was a start and a candidate too. The lowest structures at a neighbouring coverage (after a further search) and with other added elements were also tried here, first on a learned potential. The structure shown was missed by this coverage's own search, and found by a further search from a neighbouring coverage's lowest. The surface's own atoms could move, but none was added or lost beyond the exchange, which fixes only the net composition. A structure didn't count if a molecule had come off, if two like added atoms had bonded, if one lay among the held atoms, or if it stood over 6 Å above the starting top. DFT calculated 21 of them and relaxed 7, with PET-MAD-S choosing the optimiser's steps. The lowest in this cell needn't be the real surface's form, nor one that it can reach.", "known_errors": "This surface's values haven't been checked against measurements. On elemental metals, r²SCAN+rVV10 overbound 14 measured adatoms by a mean 12% of their bonds (0.41 eV), and RPBE erred by 5%. Against nine measured enthalpies of reactions among main-group gases, the bare electronic energies were off by a mean 2% (0.16 eV) in r²SCAN+rVV10, 8% in RPBE, 5% in rev-vdW-DF2 and 2% in HSE06. Against four of tungsten's fluorides, which also lack spin–orbit coupling, r²SCAN+rVV10 overbound by a mean 7% (0.9 eV). Removal energies haven't been checked against measurements, and aren't etch rates. They can jump by several eV between coverages, with how well the hole heals. Of about 1,600 whose remaining atoms another calculation also reached, a fifth were over 10% lower with the rest in its lowest known form. RPBE's removal energies can be far below the others'. In one test each on Si, TiN and HfO₂, relaxing the slabs in RPBE at its own volume raised them by 1, 5 and 19% (up to 0.65 eV), which closed under a fifth of that difference. A second search, twice as hard and from another seed, ended over 0.05 eV a cell above or below the first in 3 of 78 plain overlayers, and in 33 of 76 rebuilt layers. Those 33 differed by a median 3% of the mean reaction energy (0.04 eV), and four by over 10%. On the same structures and one k-point, VASP differed from our DFT code by a mean 0.7% in both 173 reaction energies (0.01 eV) and 100 removal energies (0.03 eV). Lower structures can still have been missed. A rebuilt layer's shift of levels depends on the structure that its search ended in, which all the methods share. In 76 such layers a second search moved it by a mean 22% (0.24 eV) in r²SCAN+rVV10, and by up to 2 eV, with a change of sign. It moved 78 plain overlayers' shifts by a mean 4%, and seven of those by 0.05 to 0.5 eV.", "lowest_structure_in_r²SCAN+rVV10": "Back bonds broken in the cell, besides those of the atoms that were exchanged: 6. Added atoms that lie beneath a neighbour: 0. Atoms other than H, N, O, S and halogens that lie over 1.2 Å from the starting places that they best match: 5 Si (up to 2.5 Å; 1 lifted by over 1.5 Å, and at most 1.9). New bonds among the surface's own atoms: 5 Si–N. These changes count from the rearranged start. Of the back bonds of the surface as it was first made it breaks fewer (4), so some may only undo that rearrangement.", "reaction_energies_eV (negative is downhill)": [{"reaction": "N(surface) + 3 HBr(g) → 3 Br(surface) + NH₃(g)", "mean_from_the_starting_surface": {"r²SCAN+rVV10": -5.04, "RPBE": -3.55, "rev-vdW-DF2": -4.56, "HSE06": -4.5}, "methods_on_its_sign": "they agree", "mean_from_3_to_4_in_the_cell": {"r²SCAN+rVV10": 2.1, "RPBE": 3.38, "rev-vdW-DF2": 2.32, "HSE06": 2.63}}, {"reaction": "N(surface) + 3/2 Br₂(g) → 3 Br(surface) + 1/2 N₂(g)", "mean_from_the_starting_surface": {"r²SCAN+rVV10": -5.61, "RPBE": -4.17, "rev-vdW-DF2": -5.04, "HSE06": -5.02}, "methods_on_its_sign": "they agree"}], "taking_off_an_atom": {"about": "The energy to take one atom of the surface into the gas, alone or with ligands from within 5 Å. PET-MAD-S ranked up to 12 unlike atoms that have enough within that reach, mostly with only their own and the nearest others, and DFT relaxed what the easiest of those left behind. That had no further search, so each value is an upper bound on its reaction's energy in this cell. A lone atom was taken from a modified site. Bonds and moves are net changes, since a like atom can drop into the hole. Only these products were tried.", "from_this_surface": [{"leaves_as": "SiBr₄(g)", "its_unpaired_electrons_in_r²SCAN+rVV10": 0, "energy_eV": {"r²SCAN+rVV10": 2.59, "RPBE": 0.16, "rev-vdW-DF2": 2.29, "HSE06": 1.51}, "methods_on_the_sign": "they agree", "bonds_cut": {"Si–N": 1, "Si–Br": 1}, "its_ligands": "It had 3 of its 4 ligands, and took 1 from other atoms.", "atoms_tried": 12, "largest_move_of_the_rest_Å": 1.14}]}, "the_modified_layer": {"about": "All in r²SCAN+rVV10, as means over each group. For the surface's own atoms, two numbers are the values before and after the modification. Bonds are judged by distance. A back bond joins two of the starting surface's atoms, other than H and terminal groups, and counts as broken once it's 25% longer or another atom has gone into it. ICOHP (more negative for a stronger covalent bond, and not a bond energy) and the bond order ICOBI come from our DFT code's own, still provisional projection, and compare only between bonds of the same elements. Bader's charges are left out where their basins are in doubt. Löwdin's depend on the projection, and show only trends.", "added_atoms": [{"atoms": "11 Br, bonded to 1 Si", "height_over_those_Å": 1.6, "Bader_charge_e": -0.71, "Löwdin_charge_e": -0.15, "Br–Si": {"length_Å": 2.199, "range_Å": [2.17, 2.24], "ICOHP_eV": -6.96, "ICOBI": 0.92}}, {"atoms": "1 Br, bonded to 2 Si", "height_over_those_Å": 1.27, "Bader_charge_e": -0.71, "Löwdin_charge_e": 0.08, "Br–Si": {"length_Å": 2.355, "range_Å": [2.29, 2.42], "ICOHP_eV": -4.85, "ICOBI": 0.62}}], "lowest_and_highest_added_atom_over_the_starting_top_Å": [0.03, 2.48], "mean_distance_to_the_nearest_like_added_atom_Å": {"Br": 3.36}, "the_surface's_atoms": [{"atoms": "8 Si, bonded to 1 Br of the added atoms", "rise_Å": 0.15, "Bader_charge_e": [3.1, 3.1], "change_of_Löwdin_charge_e": -0.13, "back_bonds_an_atom": {"before": 3.8, "kept": 2.8, "broken": 0.2, "lost_in_the_exchange": 0.8, "new": {"N": 0.2}}, "kept_back_bonds": {"to": "N", "length_Å": [1.772, 1.72], "ICOHP_eV": [-7.54, -8.01], "ICOBI": [0.778, 0.81]}}, {"atoms": "1 Si, bonded to 2 Br of the added atoms", "rise_Å": 0.14, "Bader_charge_e": [3.14, 3.0], "change_of_Löwdin_charge_e": -0.27, "back_bonds_an_atom": {"before": 4.0, "kept": 2.0, "lost_in_the_exchange": 2.0}, "kept_back_bonds": {"to": "N", "length_Å": [1.809, 1.702], "ICOHP_eV": [-6.42, -8.16], "ICOBI": [0.645, 0.845]}}, {"atoms": "1 lifted Si, bonded to 3 Br of the added atoms", "rise_Å": 1.91, "Bader_charge_e": [3.05, 2.86], "change_of_Löwdin_charge_e": -0.48, "back_bonds_an_atom": {"before": 3.0, "kept": 1.0, "broken": 1.0, "lost_in_the_exchange": 1.0}, "kept_back_bonds": {"to": "N", "length_Å": [1.697, 1.711], "ICOHP_eV": [-8.6, -7.97], "ICOBI": [0.875, 0.847]}}], "broken_back_bonds_in_the_cell": 6}, "levels_eV": {"about": "The edges are the highest filled and lowest empty levels on the mesh, from the vacuum over the top face. The whole slab's are often states of its untreated back, so the upper half's take only levels with a third or more of their weight above about the starting slab's middle, and can jump by 1 eV or more as a level crosses that share. They are a thin slab's, which may be surface states, and aren't the bulk's ionisation energy or electron affinity.", "edges": {"r²SCAN+rVV10": {"before": {"whole_slab": [-6.38, -3.11], "upper_half": [-6.38, -3.11]}, "after": {"whole_slab": [-6.44, -2.56], "upper_half": [-6.44, -2.56]}}, "HSE06": {"before": {"whole_slab": [-6.97, -2.82], "upper_half": [-6.97, -2.82]}, "after": {"whole_slab": [-7.02, -2.29], "upper_half": [-7.02, -2.29]}}}, "rise_of_the_vacuum_level_over_the_held_atoms'_potential": {"r²SCAN+rVV10": 0.03, "RPBE": 0.02, "rev-vdW-DF2": -0.05, "HSE06": 0.04}}, "other_structures": {"others_that_r²SCAN+rVV10_relaxed_to_within_0.01_to_0.2_eV_a_cell": 0, "some_with_other_sites_or_bonds (which needn't be the next lowest)": [{"r²SCAN+rVV10_energy_above_this_one_eV_a_cell": 0.25, "added_atoms": "11 Br bonded to 1 Si; 1 Br bonded to 2 Si. Broken bonds of the surface's own: 8. New ones: 8."}]}, "structure": {"about": "Relaxed in r²SCAN+rVV10, in Cartesian Å, and without its 60 deepest atoms.", "cell": [[13.158, 0.0, 0.0], [-6.579, 11.395, 0.0], [0.0, 0.0, 27.0]], "added": ["Br 0.26 7.88 11.97", "Br 3.64 7.28 11.80", "Br 4.49 4.17 11.13", "Br 8.59 5.27 11.02", "Br 6.64 1.16 10.95", "Br 10.90 1.35 10.93", "Br 2.26 1.44 10.91", "Br 1.12 4.68 10.87", "Br -2.64 9.53 10.85", "Br 7.19 8.47 10.79", "Br 2.40 10.27 10.38", "Br -1.73 6.49 9.52"], "others": ["Si 1.77 6.76 10.76", "N 1.76 7.35 9.15", "Si -1.74 8.72 9.03", "Si 7.76 4.87 9.01", "Si 11.64 0.50 9.01", "Si 4.90 4.23 8.98", "Si 1.34 9.04 8.95", "Si 7.05 9.64 8.95", "Si 6.77 1.98 8.91", "N 5.41 10.25 8.89", "Si 1.48 1.07 8.88", "N 6.18 5.42 8.87", "N 8.02 3.15 8.78", "N -0.14 1.56 8.75", "N -0.28 9.55 8.75", "N -4.82 10.74 8.70", "N 5.16 2.58 8.64", "N 10.95 3.73 7.77", "N 4.38 7.60 7.75", "N 4.39 0.02 7.70", "N -2.70 8.82 7.62", "N 6.95 0.87 7.61", "Si 2.65 7.42 7.60", "N 2.37 1.76 7.60", "N 8.66 5.21 7.56", "N 10.89 1.08 7.55", "N 4.17 4.91 7.55", "Si 9.21 3.53 7.55", "Si -3.55 10.37 7.54", "Si 4.13 1.71 7.54", "Si 5.10 9.17 7.54", "Si 5.37 6.19 7.54", "Si -0.59 10.82 7.54", "Si -1.08 2.40 7.53", "N 0.18 4.99 7.50", "N 6.80 8.76 7.49", "Si -1.41 5.25 7.46", "N 2.11 9.06 7.43", "Si 1.11 5.20 6.15", "N -1.98 6.25 6.15", "N 2.16 6.61 6.14", "Si 8.09 5.98 6.13", "Si -2.74 7.82 6.13", "Si 10.52 0.22 6.12", "N 6.35 6.16 6.11", "N 4.64 10.02 6.11", "N 8.73 2.75 6.09", "Si 7.77 1.30 6.09", "Si 1.58 2.29 6.09", "N -0.17 2.35 6.08", "Si 3.83 4.07 6.07", "Si 7.72 8.90 6.06", "N -0.15 10.08 6.05", "N -4.37 10.28 6.04", "Si 1.58 9.84 6.04", "N 4.50 2.45 6.03", "N 8.75 7.54 6.03", "N 2.26 11.38 6.00", "N 2.16 3.86 5.98"]}, "run_times": ["r²SCAN+rVV10 relaxation of the starting surface in our DFT code, with other functionals' single points, 2 runs (123 atoms): 472 to 1,099 s each on 16 vCPUs (AMD EPYC, Intel Xeon).", "r²SCAN+rVV10 relaxations of a gas in our DFT code, with other functionals' single points, 5 runs (2 to 5 atoms): 56 to 321 s each on 8 vCPUs (AMD EPYC, Intel Xeon).", "relaxations with the treatment undone, on the learned potential PET-MAD-S (1.6): 154 s on 16 vCPUs (AMD EPYC).", "HSE06 single points in our DFT code, from r²SCAN+rVV10's states, 2 runs (123 to 131 atoms): 32 to 57 s each on one H100.", "basin hopping on the learned potentials PET-MAD-XS and PET-MAD-S (1.6), 4 runs (131 atoms): 3,144 to 3,803 s each on 16 vCPUs (AMD EPYC).", "random changes to structures, with no calculation: 13 s on 4 vCPUs (AMD EPYC).", "relaxations with a learned potential, and not DFT, 2 runs (131 atoms): 3 to 23 s each on one shared H100.", "r²SCAN+rVV10 relaxations of a coverage's candidates in our DFT code, with other functionals' single points, 2 runs (131 atoms): 1,379 to 1,529 s each on 16 vCPUs (Intel Xeon, Intel Xeon Platinum 8124M).", "r²SCAN+rVV10 relaxations of the surfaces that products leave behind, in our DFT code, with other functionals' single points (126 atoms): 719 s on 16 vCPUs (Intel Xeon)."]}